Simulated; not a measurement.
{"formula": "Rb2Mg5As4", "space_group": "Cmcm", "property": "point defect", "of": {"defect": "C on As's site", "site": ["As", "8g", 0.1567, 0.7452, 0.25]}, "method": {"name": "r²SCAN+rVV10 supercell at one k-point, searched from several starting structures in PBEsol, corrected for its size, and set against HSE06's band edges", "program": "VASP 6.6.1, with our DFT code for the band edges and the permittivity, and pydefect 0.10.1 for the correction", "known_error": "Twenty-four acceptors' levels were 0.26 eV from measured ones on average, and mostly too deep, and localised holes were up to 0.8 eV too deep; formation energies were 0.5 eV off for Schottky and Frenkel pairs, nearly all in halides, and a like calculation of neutral oxygen vacancies was 0.8 eV off."}, "notes": ["Charges from +1 to −1 were calculated, in a supercell of 66 atoms whose images lie 12.2 Å apart. There, at one mean-value k-point, away from Γ, VASP relaxed eleven defect structures with PBEsol, and then, with r²SCAN+rVV10, the best at each charge that the defect held. A relaxation stops, often at its first step in the second functional, once it is predicted to gain under 4 meV more in the first or 8 meV in the second, and that gain is counted. One that runs out of steps may have up to 50 meV left. The size correction (after Kumagai and Oba) uses a static permittivity of 11.1 to 12.8 by axis. Of two sites it is on the one that is lowest at a charge of −1, by 0.05 eV in PBEsol. Its other charges were started only there, and on another site its levels may differ.", "Only the nearest neighbours are listed, so longer bonds may be left out.", "The remaining notes are on the crystal's structure and ground state.", "The gap in r²SCAN+rVV10 is typically 20 to 30% too narrow, by our tests."], "caution": "Some of these results are doubtful; see the notes after them.", "values": {"host_band_gap_eV": 2.1, "stable_charges": [0, -1], "further_charges_may_be_stable": true, "transition_levels": [{"charges": "0/-1", "above_valence_band_eV": 0.69, "below_conduction_band_eV": 1.41, "kind": "hole localised at the defect"}], "formation_energy_with_fermi_level_at_valence_band_top_eV": {"+1": 2.78, "0": 2.65, "-1": 3.35}, "formation_energy_with_fermi_level_in_mid_gap_eV": 2.29, "growth_for_these_energies": {"favours_the_defect": "most", "chemical_potentials_from_elements_at_0_K_eV": {"C": 0.0, "As": -2.05}, "in_equilibrium_with": ["elemental C", "elemental Mg", "solid RbMgAs (structure by analogy)"]}, "unpaired_electrons": {"0": 1, "-1": 0}, "capture_of_a_carrier": {"charge_before": 0, "captures": "electron", "zero_phonon_line_eV": 1.41, "relaxation_energy_eV": 0.36, "mean_phonon_energy_meV": 34, "huang_rhys_factor": 10.6, "classical_barrier_to_nonradiative_capture_eV": 0.75, "emission_peak_if_radiative_eV": 1.05, "emission_width_at_300_K_eV": 0.35}}, "structure": {"cell": {"a": 12.218, "b": 7.332, "c": 12.309}, "sites": [["Rb", "8e", 0.2123, 0, 0], ["Mg", "4c", 0, 0.0061, 0.25], ["Mg", "8f", 0, 0.3588, 0.6093], ["Mg", "8g", 0.1441, 0.3741, 0.25], ["As", "8f", 0, 0.2726, 0.0964], ["As", "8g", 0.1567, 0.7452, 0.25]], "relaxed_in": "r²SCAN+rVV10", "starting_structure": "a guess, made by putting other elements into another crystal's structure, and relaxing or resizing it with learned potentials"}, "ground_state": {"method": "r²SCAN+rVV10", "program": "our DFT code", "energy_above_hull_meV_per_atom": 0, "magnetic_order": "none"}, "notes_on_the_results": {"notes": ["Aligned by the mean electrostatic potential, HSE06's valence-band top lies 0.23 eV below r²SCAN+rVV10's, and its conduction-band bottom 0.08 eV below r²SCAN+rVV10's, whose gap is 1.95 eV with the supercell's settings. Unless it is said below, a deep level stays put while those edges move, so its depth changes by that edge's shift.", "At the level (0/−1) the hole is localised on and around one C (one with 5 Mg neighbours). Its energy is taken from the orbital that it empties, in the distorted cell with that orbital filled, since r²SCAN would spread it out, and moves with the valence-band top from r²SCAN to HSE06. It isn't known whether the defect can turn positive, since no starting structure put a second hole into the first one's distortion.", "At a charge of −1, it has 5 Mg at 2.23 to 2.28 Å and 2 Rb at 3.80 Å, where As had 5 Mg at 2.61 to 2.73 Å and 2 Rb at 3.66 Å, and lies 0.3 Å off the site. At a charge of 0 the defect has the localised hole. 41% of its orbital is on one C, with 22% on one As nearby. The C's 5 bonds to Mg, of 2.23 to 2.28 Å, lengthen by between 0.01 and 0.14 Å.", "At a charge of +1 it or the atoms near it can rearrange, but the best such structure that was found misses being stable by 0.12 eV where it comes nearest: it has 4 Mg at 2.15 to 2.42 Å and 1 As at 2.52 Å, where As had 5 Mg at 2.61 to 2.73 Å and 2 Rb at 3.66 Å (of which 2 Rb are now 4.09 Å away and 1 Mg is now 3.99 Å away), and lies 1.1 Å off the site.", "At a charge of 0 the defect can capture an electron from the conduction-band bottom, which frees 1.41 eV. The atoms then move, by 2.1 amu^½ Å in mass-weighted distance, and give 0.36 eV to phonons, so the emission peaks at 1.05 eV. Of that relaxation, 0.10 eV is the correction for the cell's size, mostly for the ions' polarisation beyond it. The motion and its forces are only those within the cell. By the forces that set off that motion, the phonons' mean energy is 34 meV, and so the Huang–Rhys factor is 11. That makes the band 0.26 eV wide at half its height in the cold, and 0.35 eV at 300 K. The two states' parabolas cross 0.75 eV up, which is the classical barrier to capture without light. Any error in HSE06's gap passes into these energies. Stiff modes rule the phonons' mean energy, so the Huang–Rhys factor is a lower bound. In our tests in GaN, this method's emission peaks were 0.15 to 0.9 eV too low."]}, "run_times": {"this_property": ["Our DFT code, r²SCAN single point (22 atoms, 16 k-points): 16 s on 4 vCPUs (Intel Xeon).", "Our DFT code, r²SCAN single point (22 atoms, 81 k-points): 9 s on 16 vCPUs (AMD EPYC).", "Our DFT code, r²SCAN single point with band energies, 2 runs (22 atoms, 16 k-points): 6 s (bands at 17 k-points) and 18 s (bands at 43 k-points) on 16 vCPUs.", "Our DFT code, r²SCAN single point with band energies, 2 runs (22 atoms): 28 s (16 k-points, bands at 8 k-points) and 37 s (32 k-points, bands at 4 k-points) on 4 vCPUs (Intel Xeon).", "Our DFT code, HSE06 single point with band energies (22 atoms, 24 k-points, bands at 1 k-point): 1.9 min on 32 vCPUs (Intel Xeon).", "Our DFT code, r²SCAN DFPT Γ-point phonons, permittivity and Born charges with their ground state (22 atoms, 32 k-points, further k-points of its own for the field's response): 2.5 min on 16 vCPUs (AMD EPYC).", "pydefect, finite-size charge corrections, 16 runs: 2 to 3 s each on 4 vCPUs (AMD EPYC), summing to 35 s.", "Its runs, timed or not, include those on the perfect crystal, and any on an element, but not those behind its hull of competing phases."]}}